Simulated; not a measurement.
{"formula": "LaCu(SO4)2", "space_group": "P-3m1", "property": "elastic stiffness", "method": {"name": "r²SCAN, from the stresses under strains of about 1% with the atoms relaxed, at 0 K", "program": "dft", "known_error": "In our tests of r²SCAN on semiconductors and insulators without moments, the bulk modulus was typically 6% from the measured one (167 crystals), and the shear modulus 4%, mostly too high (57)."}, "notes": ["The constants are the independent ones, in Voigt's notation, with x along a and y in the plane of a and b.", "The remaining notes are on the crystal's structure and ground state.", "r²SCAN binds monovalent Cu in oxides too weakly against divalent Cu and the metal, by about 0.1 eV for each Cu atom in our test against measurement. So it makes Cu₂O unstable against CuO and Cu, though the real one is stable.", "r²SCAN puts Cu's and Ag's filled d levels too high, so such a compound's gap is typically 0.8 to 1.5 eV too narrow, and can close."], "structure": {"cell": {"a": 5.161, "c": 7.092}, "sites": [["La", "1a", 0, 0, 0], ["Cu", "1b", 0, 0, 0.5], ["S", "2d", "1/3", "2/3", 0.2153], ["O", "2d", "1/3", "2/3", 0.0038], ["O", "6i", 0.1763, 0.8237, 0.2798]], "relaxed_in": "r²SCAN", "starting_structure": "a calculated one from the Alexandria database"}, "values": {"bulk_modulus_GPa": null, "shear_modulus_GPa": null, "young_modulus_GPa": null, "poisson_ratio": null, "elastically_stable": false, "elastic_constants_GPa": {"C11": 107, "C12": 78.7, "C13": 53.7, "C33": 89.7, "C44": -7.4, "C14": -6.0}, "density_g_per_cm3": 4.01}, "ground_state": {"method": "r²SCAN", "program": "dft", "energy_above_hull_meV_per_atom": 87, "magnetic_order": "none"}, "notes_on_the_results": {"notes": ["The crystal is mechanically unstable, and has no moduli: a strain in the proportions ε₁ = 0.1, ε₂ = −0.1, ε₄ = 1 lowers its energy."]}, "run_times": {"this_property": ["r²SCAN relaxation in a fixed cell for the elastic constants, 4 runs (12 atoms, 144 k-points): from 10 s (5 steps) to 20 s (6 steps) on 16 vCPUs (AMD EPYC), summing to 53 s.", "r²SCAN relaxation in a fixed cell for the elastic constants (12 atoms, 144 k-points, 1 step): 10 s on 4 vCPUs (Intel Xeon).", "Together these used 15 vCPU-minutes."]}}